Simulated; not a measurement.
{"formula": "CaIrZnAl", "space_group": "Cmc2_1", "property": "optical response and colour of a metal", "method": {"name": "r²SCAN", "program": "dft", "known_error": "In our tests on 21 metals, its reflectance near 633 nm missed the measured one by 4 percentage points in the median, but by 19 to 28 in copper, TiN and AuAl₂, and in an earlier test by 38 in VN."}, "notes": ["The spectrum is that of independent particles, without local fields or spin–orbit coupling. The free electrons' damping isn't calculated, but taken as 0.1 eV. The transitions between bands are smeared by 0.1 eV, and their lifetimes, which would smooth peaks and dips, are left out.", "A reflectance is a flat surface's at normal incidence, and the colour is that of its mirror reflection in daylight. They and ε are means over polarisations. The film is free-standing and has that mean ε, and the sunlight is AM1.5G. The sphere is far smaller than the wavelength, and a value for a range is a mean over photon energy. The dip is the lowest clear local minimum from 390 to 750 nm, and its place is only rough.", "The lowest plasmon is taken as the first energy at which ε₁ rises through zero with an ε₂ under 2, or under 5 if that zero is sharp. The strongest peak of energy loss can lie far higher. Over 8 eV ε₁ often grazes zero, so the plasmon can be many eV wide, and another zero could have counted. Its energy hasn't been tested against measurement."], "structure": {"cell": {"a": 4.059, "b": 10.615, "c": 7.301}, "sites": [["Ca", "4a", 0, 0.0548, 0], ["Ir", "4a", 0, 0.2226, 0.491], ["Zn", "4a", 0, 0.3435, 0.1881], ["Al", "4a", 0, 0.3228, 0.8061]], "relaxed_in": "r²SCAN", "starting_structure": "a calculated one from the Open Quantum Materials Database"}, "values": {"unscreened_plasma_energy_of_free_electrons_eV": 4.29, "least_unscreened_plasma_energy_over_polarisations_eV": 1.93, "polarisation_of_plasmon_and_onset": "along c", "lowest_plasmon_eV": 13.58, "interband_onset_eV": null, "reflectance_percent": {"450 nm": 52, "550 nm": 56, "633 nm": 53, "650 nm": 53}, "permittivity_at_633_nm": {"ε1": -2.3, "ε2": 17}, "dip_in_reflectance": {"wavelength_nm": 400, "reflectance_percent": 46}, "interband_ε2": {"0.5 eV": 60, "0.75 eV": 44, "1 eV": 27, "1.25 eV": 22, "1.5 eV": 19, "2 eV": 18, "3 eV": 9.2, "5 eV": 4.0}, "plasmonic_quality_−ε1/ε2_at_633_nm": 0.13, "colour_CIELAB": {"L*": 79, "a*": -3, "b*": 3, "C*": 4}, "sunlight_absorbed_by_an_opaque_piece_percent": 40, "daylight_through_a_10_nm_film_percent": 27, "width_of_hyperbolic_range_eV": 0.0, "absorption_of_a_small_sphere_in_water_um2_per_um3": {"400 to 700 nm": 20, "700 to 1350 nm": 6.3}, "mean_interband_ε2_from_800_to_2500_nm": 33}, "ground_state": {"method": "r²SCAN", "program": "dft", "energy_above_hull_meV_per_atom": 86, "magnetic_order": "none"}, "notes_on_the_results": {"notes": ["The free electrons' plasma energy is 4.29 eV (4.9 along a, 1.9 along b and 5.2 along c). The plasmon is given for light polarised along c, where the crystal conducts best. That polarisation's ε₁ first rises through zero at 6.15 eV, but with an ε₂ of 3.1 that is too damped to count as a plasmon. With such a loss a zero counts only if its width is under a fifth of its energy, and this one's width is 1.70 eV. The lowest zero that is sharp, or has little loss, is the plasmon at 13.58 eV.", "For light polarised along c, the ε₂ of the transitions between bands is already over 1 at 0.3 eV, the lowest energy that is looked at, so no onset is given. A clear window, in which it stays under 1 just above the plasmon, is looked for only where the plasmon lies under 5 eV.", "At 633 nm, by axis, ε is −0.41 + 25i along a, 0.71 + 10i along b and −7.2 + 17i along c. Depending on the polarisation, it reflects 58% along a, 41% along b and 61% along c, a contrast of 20 points.", "Between 0.5 and 5 eV, a small sphere of it in water absorbs with its most prominent peak at 4.64 eV, where its cross-section for each volume is 106 μm² per μm³ and ε is −2.1 + 3.2i for the polarisation that absorbs most. The sphere's plasmon needs ε₁ near −3.5 and a small ε₂.", "From 4.78 eV to 7.92 eV, ε₁ is negative for one polarisation and positive for another, and that is the widest of several such stretches. But to count as hyperbolic it has to be larger in size than ε₂ in both, and no such range is 0.05 eV wide. Within that stretch it comes nearest at 5.00 eV, where ε is −0.58 + 3.5i along a, 1.2 + 4.5i along b and −1.5 + 4.1i along c."]}, "run_times": {"this_property": ["r²SCAN single point with independent-particle optics (8 atoms, 384 k-points, 110 bands, k·p interpolation between the k-points): 4.2 min on 4 vCPUs (Intel Xeon)."]}}